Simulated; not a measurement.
{"formula": "BaSbI", "space_group": "Cmcm", "property": "relaxed structure and formation energy", "method": {"name": "r²SCAN+rVV10", "program": "dft", "known_error": "On layered crystals in our tests, it missed measured formation enthalpies by 0.08 eV per atom and volumes by 1.9% on average. Its competing phases and elements may have used any of our builds. Put on one zero, their energies agreed within 0.13 meV per atom in nine of ten, but about one magnetic run in fifty ended in another state."}, "notes": ["A learned potential took the relaxation's first steps, and DFT finished it. No distortion of lower symmetry was looked for, except any that an order of spins or orbitals brings, so the crystal may be unstable against one.", "The values with spin–orbit coupling rest on a further run, with no atom moved. All the others leave it out.", "The hull is built from a list of measured and predicted phases of these elements, in the same method. Most of those were relaxed by a learned potential and then loosely by DFT, which in a few left the potential's cell as it was.", "The states at the Fermi level are averaged over about 0.1 eV.", "The formation energy is relative to bcc Ba, rhombohedral Sb and solid I₂."], "values": {"formation_energy_eV_per_atom": -1.464, "energy_above_hull_meV_per_atom": 73, "cohesive_energy_eV_per_atom": 3.62, "band_gap_eV": 0.0, "states_at_fermi_level_per_eV_per_atom": 0.13, "unenhanced_sommerfeld_coefficient_mJ_per_K2_per_mol_of_atoms": 0.3, "density_g_per_cm3": 5.25, "volume_Å3_per_atom": 40.67, "magnetic_order": "none", "formation_energy_with_spin_orbit_eV_per_atom": -1.456, "band_gap_with_spin_orbit_eV": 0.0, "states_at_fermi_level_with_spin_orbit_per_eV_per_atom": 0.14, "dimensions_of_bonding": 2, "is_polar": false, "nearest_neighbours_Å": {"Sb–Sb": 3.17, "Ba–I": 3.49}, "neighbours": {"Ba": "4 I at 3.49 Å and 4 Sb at 3.58 Å", "Sb": "4 Sb at 3.17 Å and 4 Ba at 3.58 Å", "I": "4 Ba at 3.49 Å"}, "lowest_mixture_of_other_formulas": [{"formula": "BaSb2", "space_group": "P2_1/m", "share_of_atoms": 0.5, "formation_energy_eV_per_atom": -0.903, "structure_is_from": "the Materials Project"}, {"formula": "BaI2", "space_group": "Pnma", "share_of_atoms": 0.5, "formation_energy_eV_per_atom": -2.096, "structure_is_from": "the Materials Project"}], "energy_above_that_mixture_meV_per_atom": 35}, "structure": {"cell": {"a": 4.471, "b": 24.288, "c": 4.494}, "sites": [["Ba", "4c", 0, 0.1351, 0.25], ["Sb", "4c", 0, 0.7502, 0.25], ["I", "4c", 0, 0.4254, 0.25]], "relaxed_in": "r²SCAN+rVV10", "before_relaxation": {"source": "a calculated one from the Alexandria database", "space_group": "Cmcm", "cell": {"a": 4.528, "b": 25.755, "c": 4.537}, "sites": [["Ba", "4c", 0, 0.1406, 0.25], ["Sb", "4c", 0, 0.75, 0.25], ["I", "4c", 0, 0.4178, 0.25]]}}, "notes_on_the_results": {"notes": ["Through its 4 I, Ba shares edges with 4 Ba, and corners with 4 Ba (Ba–I–Ba 130°). That count leaves out Sb.", "The strongest bonds, judged by their lengths, form layers, and the shortest contact between those is I–I at 4.27 Å.", "The crystal lies 73 meV per atom above another structure of this formula, one built by analogy with a form of BaSbBr, in space group P2_1/m. That structure has a formation energy of −1.538 eV per atom and 37.6 Å³ per atom, and is listed with 6 atoms in its primitive cell. On its own mesh of k-points, that structure's gap is 0.3 eV in r²SCAN+rVV10 (a full calculation, which looks between those k-points, may find it up to 1 eV narrower, or closed).", "No moments survive from a start with parallel spins.", "It has no gap, as the valence and conduction bands overlap, by at least 0.25 eV.", "With spin–orbit coupling it has no gap, as the valence and conduction bands overlap by at least 0.22 eV. Without it there is none, as they overlap by at least 0.25 eV. The two overlaps come from different k-points, so a change in them needn't all be the coupling's."]}, "run_times": {"relaxation_and_ground_state": ["The learned potential PET-MAD, first guess at the structure, which DFT may not use (6 atoms): 10 s on 4 vCPUs (Intel Xeon).", "r²SCAN+rVV10 single point, 3 runs (6 atoms): from 5 s (60 k-points, light settings) to 10 s (40 k-points, spin-polarised) on 4 vCPUs (Intel Xeon 6975P-C), summing to 24 s.", "r²SCAN+rVV10 relaxation (6 atoms, 80 k-points, 7 steps): 6 s on 16 vCPUs (AMD EPYC).", "r²SCAN+rVV10 relaxation (6 atoms, 243 k-points, 5 steps): 27 s on 4 vCPUs (Intel Xeon 6975P-C).", "r²SCAN+rVV10 single point with band energies (6 atoms, 100 k-points, bands at 97 k-points): 33 s on 4 vCPUs (Intel Xeon Platinum 8259CL).", "r²SCAN+rVV10 single point with band energies, 3 runs (6 atoms, 100 k-points): from 4 s (bands at 56 k-points) to 11 s (bands at 572 k-points) on 16 vCPUs (AMD EPYC), summing to 21 s.", "r²SCAN+rVV10 single point with density of states (6 atoms, 100 k-points, 800-point k-mesh for the density of states): 20 s on 4 vCPUs (Intel Xeon 6975P-C).", "r²SCAN+rVV10+SOC single point with density of states (6 atoms, 100 k-points, 800-point k-mesh for the density of states): 69 s on 16 vCPUs (AMD EPYC).", "r²SCAN+rVV10+SOC single point with band energies (6 atoms, 100 k-points, bands at 14 k-points): 17 s on 4 vCPUs (AMD EPYC 9R45).", "Together these used 34 vCPU-minutes."]}}